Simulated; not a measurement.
{"formula": "MnFe3Ir12", "space_group": "P4/mmm", "property": "magnetic moments under pressure", "method": {"name": "r²SCAN, from cells of slightly less and more volume with the shape and atoms relaxed, at 0 K", "program": "dft", "known_error": "In our tests of r²SCAN on three strongly magnetic metals, the net moment's fall with pressure was within 12% of the measured one in two of them, but three times too small in YFe₂, and in 29 crystals whose d ln m/d ln V was 1 or more, another meta-GGA found no magnetic order in half, and typically differed by a factor of two in the rest."}, "notes": ["The values leave out spin–orbit coupling.", "The remaining notes are on the crystal's structure and ground state.", "r²SCAN puts the magnetic metals Cr, Fe and Co too low in energy beside many of their compounds, so one that has been made can seem unstable, most of all where that element is among its competing phases.", "r²SCAN can give a metal moments that are too large, or that the real one lacks, and can choose the wrong order."], "caution": "The crystal's structure or ground state is in some doubt; see the notes after the results.", "values": {"log_moment_slope_with_log_volume": 0.89, "hydrostatic_bulk_modulus_GPa": 300}, "structure": {"cell": {"a": 3.807, "c": 15.257}, "sites": [["Mn", "1a", 0, 0, 0], ["Fe", "1b", 0, 0, 0.5], ["Fe", "2g", 0, 0, 0.2504], ["Ir", "1c", 0.5, 0.5, 0], ["Ir", "1d", 0.5, 0.5, 0.5], ["Ir", "2h", 0.5, 0.5, 0.2504], ["Ir", "4i", 0, 0.5, 0.1254], ["Ir", "4i", 0, 0.5, 0.3751]], "relaxed_in": "r²SCAN", "starting_structure": "a calculated one from the Alexandria database"}, "ground_state": {"method": "r²SCAN", "program": "dft", "energy_above_hull_meV_per_atom": 27, "magnetic_order": "antiferromagnetic", "kind_of_order_is_decided_in_this_method": false}, "notes_on_the_results": {"notes": ["With 2% less and more volume (steps of 0.02 in ln V), and the shape and atoms relaxed, in the same magnetic order, the pressure changes by +6.28 and −5.71 GPa, which is a bulk modulus of 300 GPa. Each 1% of volume changes a by 0.33% and c by 0.33%.", "The integral of the spin density's size, which is 0.94 μB per atom, changes by −1.84% when squeezed and by +1.71% when stretched, so d ln m/d ln V is 0.89.", "The remaining notes are on the crystal's structure and ground state.", "The magnetic order is undecided, since the lowest states are too close to rank with confidence.", "In its magnetic order, a distortion strains the crystal by up to 0.2%, which is averaged out in the structure that is given."]}, "run_times": {"this_property": ["r²SCAN relaxation in a fixed cell, 6 runs (32 atoms, 200 k-points, spin-polarised): from 2.0 min (3 steps) to 6.1 min (2 steps) on 16 vCPUs (Intel Xeon), summing to 22 min."]}}